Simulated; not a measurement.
{"formula": "BaLa2Se4", "space_group": "Pnma", "property": "lattice thermal conductivity", "of": {"temperature_K": 600}, "method": {"name": "the phonons' Boltzmann equation with three-phonon, four-phonon and isotope scattering, and wave-like tunnelling between branches, on forces from r²SCAN+rVV10", "program": "The DFT code, phono3py 4.13 and FourPhonon 1.3, with our own scripts for the force constants", "known_error": "In our test of r²SCAN near 300 K on 44 crystals that are bonded in three dimensions, it lay typically 13% above single crystals' measured values and 50% above polycrystals', and one in ten was off by a factor of 2."}, "notes": ["The crystal is taken as perfectly ordered, and any mixing of its elements on one kind of site, as in a solid solution, would usually lower the conductivity, and greatly if their masses differ widely.", "The conductivity is a mean over directions, for the perfect lattice as it is at 0 K, whether or not that survives to this temperature.", "The force constants were fitted to the forces in 50 randomly displaced supercells, with Born charges found by perturbation theory with r²SCAN.", "The strongest bonds set the cubic forces' share, which says little of a loosely held atom.", "The carriers' medians are weighted by the heat that each mode carries, and that of the free path needn't be the product of the other two. These medians follow whichever modes still carry the heat, so more scattering can raise them.", "Branches are counted from the lowest at each wavevector.", "The phonons' mesh has 195 wavevectors, and a listed mode's share of the heat is that of all its equivalent wavevectors together. The modes nearest Γ also stand for the longer waves that the mesh misses, so their shares, and those of the lowest frequencies, depend on the mesh. The four-phonon rates are sampled at random, so the lifetime and share of a mode that is scattered mostly that way can be far off.", "Tunnelling between branches is in the conductivity, and is left out of the shares of the heat and of the medians.", "An element's sites are numbered in the order in which the structure lists them.", "Wavevectors q are in the reciprocal axes of the conventional cell.", "The remaining notes are on the crystal's structure and ground state.", "The gap in r²SCAN+rVV10 is typically 20 to 30% too narrow, by our tests."], "caution": "The crystal's structure or ground state is in some doubt; see the notes after the results.", "values": {"conductivity_W_per_m_K": 0.8, "conductivity_by_axis_W_per_m_K": {"a": 0.63, "b": 1.1, "c": 0.69}, "isotopically_pure_conductivity_W_per_m_K": 0.81, "conductivity_in_100_nm_grains_W_per_m_K": 0.73, "conductivity_by_axis_within_one_100_nm_grain_W_per_m_K": {"a": 0.59, "b": 0.96, "c": 0.62}, "frequency_below_which_heat_is_carried_in_100_nm_grains_cm-1": {"50%": 45, "90%": 104}, "percent_of_heat_by_the_lowest_three_branches_in_100_nm_grains": 40, "lattice_thermal_diffusivity_mm2_per_s": 0.6, "isochoric_heat_capacity_MJ_per_m3_K": 1.33, "heat_carriers": {"median_free_path_nm": 6.6, "median_speed_km_per_s": 1.7, "median_lifetime_ps": 3.7, "percent_of_heat_capacity_that_carries_half_the_heat": 1.5}, "frequency_below_which_heat_is_carried_cm-1": {"50%": 39, "90%": 99}, "percent_of_heat_by_frequency_cm-1": {"0 to 20": 16, "20 to 40": 35, "40 to 60": 18, "60 to 80": 14, "80 to 100": 6, "100 to 120": 3, "120 to 140": 2, "over 140": 5}, "percent_of_heat_by_branch": {"1": 17, "2": 15, "3": 13, "4": 6, "5": 6, "6": 3, "7 to 84": 40}, "modes_that_carry_the_most_heat": [{"branch": 3, "at": "q = (0, 1/13, 0)", "equivalent_wavevectors": 2, "frequency_cm-1": 23, "speed_km_per_s": 4.0, "lifetime_ps": 23, "percent_of_heat": 5.2}, {"branch": 1, "at": "q = (0, 1/13, 1/3)", "equivalent_wavevectors": 4, "frequency_cm-1": 17, "speed_km_per_s": 1.9, "lifetime_ps": 26, "percent_of_heat": 2.8}, {"branch": 1, "at": "q = (1/5, 1/13, 1/3)", "equivalent_wavevectors": 8, "frequency_cm-1": 20, "speed_km_per_s": 1.9, "lifetime_ps": 14, "percent_of_heat": 2.6}, {"branch": 5, "at": "q = (0, 1/13, 1/3)", "equivalent_wavevectors": 4, "frequency_cm-1": 37, "speed_km_per_s": 3.8, "lifetime_ps": 6.0, "percent_of_heat": 2.5}, {"branch": 3, "at": "q = (1/5, 1/13, 0)", "equivalent_wavevectors": 4, "frequency_cm-1": 30, "speed_km_per_s": 3.6, "lifetime_ps": 5.8, "percent_of_heat": 1.8}, {"branch": 2, "at": "q = (0, 1/13, 0)", "equivalent_wavevectors": 2, "frequency_cm-1": 14, "speed_km_per_s": 2.4, "lifetime_ps": 20, "percent_of_heat": 1.6}, {"branch": 2, "at": "q = (0, 0, 1/3)", "equivalent_wavevectors": 2, "frequency_cm-1": 17, "speed_km_per_s": 2.3, "lifetime_ps": 14, "percent_of_heat": 1.5}, {"branch": 1, "at": "q = (0, 1/13, 0)", "equivalent_wavevectors": 2, "frequency_cm-1": 13, "speed_km_per_s": 2.2, "lifetime_ps": 21, "percent_of_heat": 1.5}], "heat_capacity_weighted_anharmonic_linewidth_percent_of_frequency": 3.5, "cubic_forces_at_classical_thermal_displacements_percent_of_harmonic": 26, "four_phonon_percent_of_heat_carrying_phonons_scattering": 15, "tunnelling_percent_of_conductivity": 29}, "structure": {"cell": {"a": 12.42, "b": 4.46, "c": 15.631}, "sites": [["Ba", "4c", 0.2361, 0.25, 0.1573], ["La", "4c", 0.3947, 0.25, 0.4002], ["La", "4c", 0.4378, 0.25, 0.8908], ["Se", "4c", -0.0038, 0.25, 0.2814], ["Se", "4c", 0.1521, 0.25, 0.5095], ["Se", "4c", 0.2254, 0.25, 0.811], ["Se", "4c", 0.4396, 0.25, 0.5867]], "relaxed_in": "r²SCAN+rVV10", "starting_structure": "a calculated one from the Alexandria database"}, "ground_state": {"method": "r²SCAN+rVV10", "program": "dft", "energy_above_hull_meV_per_atom": 6, "magnetic_order": "none"}, "notes_on_the_results": {"notes": ["The conductivity would be 15% higher without four-phonon scattering, and 1% lower in the relaxation-time approximation.", "Our own correction for the longest sound waves, which phono3py's mesh samples poorly, gives 9% of the conductivity.", "The grains' walls are taken to scatter every phonon. The conductivity in grains includes 0.23 W/(m K) of tunnelling, which was calculated again with the walls' scattering added to the modes' widths. The values by axis within one grain include tunnelling.", "Tunnelling isn't calculated again for the mean values without four-phonon scattering and with one isotope of each element, but is held at 0.23 W/(m K).", "By the fitted force constants, the lowest optical mode at Γ is 37 cm⁻¹, moving the atoms mostly along a, with 39% of its kinetic energy on Se (17% on Se1), 38% on La (24% on La1 and 14% on La2) and 23% on Ba; and the lowest mode of the waves that double the cell, at q = (0, 0, 1/2), is 21 cm⁻¹, moving the atoms mostly along a, with 42% of its kinetic energy on Se (11% on Se1 and 11% on Se4), 38% on La (20% on La1 and 19% on La2) and 20% on Ba. Under 40 cm⁻¹ the fit can be off by tens of cm⁻¹, and can hide a weak instability. A mode can be low because its atoms are heavy, so these shares needn't show which atom is held most loosely.", "A separate calculation of its harmonic spectrum, by frozen waves, found no imaginary mode at its own wavevectors.", "The remaining notes are on the crystal's structure and ground state.", "The crystal lies 6 meV per atom above another structure of this formula, one from the Materials Project in space group I-42d."]}, "run_times": {"this_property": ["Drawing of randomly displaced supercells: 2 s on 4 vCPUs (AMD EPYC).", "r²SCAN+rVV10 single point, 54 runs: from 29 s (84 atoms, 4 k-points) to 4.5 min (140 atoms, 2×2×2 k-mesh) on 16 vCPUs (Intel Xeon), summing to 73 min.", "r²SCAN DFPT permittivity and Born charges with their ground state (28 atoms, 20 k-points, further k-points of its own for the field's response): 2.9 min on 16 vCPUs (Intel Xeon).", "phono3py and FourPhonon, phonon Boltzmann transport with three-phonon scattering and randomly sampled four-phonon processes, after a fit of force constants to given forces (28 atoms, 195 three-phonon q-points): 5.2 min on 16 vCPUs (AMD EPYC).", "Together these used 22 vCPU-hours."]}}